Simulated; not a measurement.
{"formula": "Ag5Zn", "space_group": "P4/mmm", "property": "electric field gradients and quadrupole couplings", "method": {"name": "r²SCAN", "program": "dft", "known_error": "In our tests on 74 crystals, 83 quadrupole couplings of various elements lay typically 10% from the measured ones, and within 25% four times in five, though small ones can be far off."}, "notes": ["The gradients are for atoms at rest. Vzz is the tensor's principal value of largest size. A coupling is the size of eQVzz/h, for the isotope's tabulated quadrupole moment Q (Stone, IAEA, INDC(NDS)-0833, 2021). A site's number counts its element's sites in the structure's order."], "caution": "Some of these results are doubtful; see the notes after them.", "values": {"sites": {"Ag1": {"Vzz_1e21_V_per_m2": null}, "Ag2": {"Vzz_1e21_V_per_m2": 1.35, "asymmetry": 0.0}, "Ag3": {"Vzz_1e21_V_per_m2": null}, "Zn": {"Vzz_1e21_V_per_m2": -1.0, "asymmetry": 0.0, "Vzz_axis": "along c", "isotope": "67Zn", "quadrupole_coupling_size_MHz": 2.95, "highest_NQR_line_MHz": 0.885}}}, "structure": {"cell": {"a": 2.914, "c": 11.798}, "sites": [["Ag", "1a", 0, 0, 0], ["Ag", "2g", 0, 0, 0.3466], ["Ag", "2h", 0.5, 0.5, 0.1725], ["Zn", "1d", 0.5, 0.5, 0.5]], "relaxed_in": "r²SCAN", "starting_structure": "a calculated one from the Alexandria database"}, "ground_state": {"method": "r²SCAN", "program": "dft", "energy_above_hull_meV_per_atom": 7, "magnetic_order": "none"}, "notes_on_the_results": {"notes": ["In 10²¹ V/m², Vzz comes out as +0.03 (asymmetry 0.00) at Ag1 and +0.01 (asymmetry 0.00) at Ag3. That isn't given as a value, since it changes much with the k-points.", "At Ag2, a coarser mesh of k-points may change the gradient by up to a quarter, or by 0.04 × 10²¹ V/m² where it is small."]}, "run_times": {"this_property": ["r²SCAN single point with electric field gradients (6 atoms, 3,920 k-points): 13 s on 16 vCPUs (AMD EPYC).", "r²SCAN single point with electric field gradients (6 atoms, 1,936 k-points): 29 s on 4 vCPUs (Intel Xeon).", "Together these used 5.4 vCPU-minutes."]}}